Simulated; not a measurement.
{"formula": "Zr3CoNiIrAl3", "space_group": "P-6", "property": "magnetic ground state among collinear orders", "method": {"name": "r²SCAN", "program": "dft", "known_error": "On metals of V to Ni other than oxides and halides in our tests, it told rightly whether a magnet has a net moment or is an antiferromagnet in 82 of 96, made strong magnets' net moments 14% too large on average, and gave moments to 13 of 22 that have no magnetic order. Its competing phases and elements may have used any of our builds. Put on one zero, their energies agreed within 0.13 meV per atom in nine of ten, but about one magnetic run in fifty ended in another state."}, "notes": ["The moments are spins alone, and a site's is that within a sphere whose radius is about 0.4 of its atom's shortest bond.", "The values with spin–orbit coupling rest on a further run, with no atom moved and the spins started along c. All the others leave it out.", "The polarisation is averaged over about 0.1 eV.", "Moments that are too large can reverse the polarisation's sign, as they do in iron.", "r²SCAN puts the magnetic metals Cr, Fe and Co too low in energy beside many of their compounds, so one that has been made can seem unstable, most of all where that element is among its competing phases.", "In our tests r²SCAN made most magnetic metals' net moments too large, a few by over half. A weak moment can be several times too large, and even a large one may not be real."], "caution": "Some of these results are doubtful; see the notes after them.", "structure": {"cell": {"a": 7.045, "c": 3.413}, "sites": [["Zr", "3j", 0.3245, 0.0706, 0], ["Co", "1b", 0, 0, 0.5], ["Ni", "1c", "1/3", "2/3", 0], ["Ir", "1f", "2/3", "1/3", 0.5], ["Al", "3k", 0.0862, 0.6667, 0.5]], "relaxed_in": "r²SCAN", "starting_structure": "a calculated one from the Open Quantum Materials Database"}, "values": {"magnetic_order": "ferromagnetic", "kind_of_order_is_decided_in_this_method": true, "net_moment_μB_per_formula_unit": 0.65, "magnetisation_T": 0.052, "site_moments_μB": {"Zr": -0.05, "Co": 0.98}, "spin_polarisation_at_fermi_level_percent": 15, "with_spin_orbit": {"sizes_of_spin_moments_μB": {"Co": 0.95}, "net_spin_moment_μB_per_formula_unit": 0.63}, "without_it_on_the_same_k_points": {"sizes_of_spin_moments_μB": {"Co": 0.95}, "net_spin_moment_μB_per_formula_unit": 0.63}, "list_of_orders": [{"order": "parallel spins", "energy_meV_per_magnetic_atom": 0}, {"order": "spins opposed in none of the Co–Co pairs at 3.39 Å and 2/3 at 7.06 Å", "energy_meV_per_magnetic_atom": 9.6}, {"order": "spins opposed in half of the Co–Co pairs at 3.39 Å and none at 7.06 Å", "energy_meV_per_magnetic_atom": 33}, {"order": "spins opposed in half of the Co–Co pairs at 3.39 Å and 2/3 at 7.06 Å", "energy_meV_per_magnetic_atom": 35}]}, "ground_state": {"method": "r²SCAN", "program": "dft", "energy_above_hull_meV_per_atom": 17}, "notes_on_the_results": {"notes": ["By their coarse meshes of k-points, the list's energies can be several meV off.", "This is the lowest state found from seven collinear starts. The list's distances and energies, per Co, are from rougher runs with fewer k-points, on the structure relaxed from parallel spins. With the two compared states relaxed and with the full k-points, the best other state lies 4.1 meV per Co higher. The list leaves out the state without moments, which lies at +48."]}}